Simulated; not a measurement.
{"formula": "NaLiNi(PO4)F", "space_group": "P2_1/c", "property": "relaxed structure and formation energy", "method": {"name": "r²SCAN+U (U = 2.4 eV on Ni)", "program": "dft", "known_error": "On oxides and halides with a U in our tests, it missed measured formation enthalpies by 0.03 eV per atom and volumes by 1% on average. Its competing phases and elements may have used any of our builds. Put on one zero, their energies agreed within 0.13 meV per atom in nine of ten, but about one magnetic run in fifty ended in another state."}, "notes": ["A learned potential took the relaxation's first steps, and DFT finished it. No distortion of lower symmetry was looked for, except any that an order of spins or orbitals brings, so the crystal may be unstable against one.", "The hull is built from a list of measured and predicted phases of these elements, in the same method. Most of those were relaxed by a learned potential and then loosely by DFT, which in a few left the potential's cell as it was.", "The energies of the metals with a U, and of O₂, F₂ and Cl₂, each have a shift that is fitted to measured formation enthalpies.", "In our tests on fluorides of Cr and Co, the method favoured the metal's higher valence by about 0.2 eV per metal atom, which bears on the energy above the hull.", "A label such as O1 counts that element's sites, in the structure's order.", "Our list of phases has no other structure of this formula, so none was compared.", "In our tests on oxides of divalent Mn or Ni, the gap in r²SCAN with a U was mostly too narrow, by up to 1.8 eV.", "r²SCAN+U can choose the wrong magnetic order, or give one to a crystal that really has none."], "caution": "Some of these results are doubtful; see the notes after them.", "structure": {"cell": {"a": 6.782, "b": 11.174, "c": 5.011, "beta": 89.68}, "sites": [["Na", "4e", 0.0123, 0.1658, 0.2466], ["Li", "4e", 0.2386, 0.08, 0.7347], ["Ni", "4e", 0.4799, 0.1722, 0.266], ["P", "4e", 0.2561, 0.5817, 0.7263], ["O", "4e", 0.0433, 0.6244, 0.7633], ["O", "4e", 0.2826, 0.0417, 0.359], ["O", "4e", 0.3043, 0.5731, 0.4239], ["O", "4e", 0.3968, 0.6714, 0.8637], ["F", "4e", 0.29, 0.2118, 0.9622]], "relaxed_in": "r²SCAN+U (U = 2.4 eV on Ni)", "before_relaxation": {"source": "a measured one from the Crystallography Open Database", "space_group": "P2_1/c", "cell": {"a": 6.772, "b": 11.154, "c": 5.021, "beta": 90}, "sites": [["Na", "4e", 0.0099, 0.1653, 0.248], ["Li", "4e", 0.2463, 0.0823, 0.7344], ["Ni", "4e", 0.4804, 0.1723, 0.2662], ["P", "4e", 0.2579, 0.5821, 0.7258], ["O", "4e", 0.0461, 0.6239, 0.7628], ["O", "4e", 0.284, 0.041, 0.3555], ["O", "4e", 0.3063, 0.5744, 0.4255], ["O", "4e", 0.3971, 0.6709, 0.8636], ["F", "4e", 0.2904, 0.2136, 0.9652]]}}, "values": {"formation_energy_eV_per_atom": -2.437, "energy_above_hull_meV_per_atom": 0, "band_gap_eV": 4.42, "gap_is_direct": false, "least_direct_gap_eV": 4.74, "density_g_per_cm3": 3.54, "volume_Å3_per_atom": 10.55, "magnetic_order": "ferromagnetic", "kind_of_order_is_decided_in_this_method": false, "net_moment_μB_per_formula_unit": 2.0, "dimensions_of_bonding": 3, "is_polar": false, "nearest_neighbours_Å": {"P–O": 1.53, "Li–F": 1.9, "Ni–O": 2.03, "Na–O": 2.37}, "neighbours": {"Na": "5 O at 2.37 to 2.63 Å and 2 F at 2.41 and 2.57 Å", "Li": "1 F at 1.90 Å and 4 O (3 at 1.95 to 2.01 and 1 at 2.72 Å) [distorted LiFO₄ square pyramid; 1 more F at 2.72 Å]", "Ni": "4 O (1 at 2.03, 2 at 2.04 and 1 at 2.06 Å) and 2 F at 2.05 and 2.07 Å [NiO₄F₂ octahedron, angles 80 to 103°]", "P": "4 O (1 at 1.53, 1 at 1.54 and 2 at 1.55 Å)", "O1": "1 P at 1.53 Å, 1 Li at 1.98 Å and 3 Na (1 at 2.37, 1 at 2.53 and 1 at 2.63 Å)", "O2 and O3": "1 P at 1.54 to 1.55 Å, 1 Li at 1.95 to 2.01 Å, 1 Ni at 2.03 to 2.06 Å and 1 Na at 2.37 to 2.54 Å", "O4": "1 P at 1.55 Å, 2 Ni at 2.04 Å and 1 Li at 2.72 Å", "F": "1 Li at 1.90 Å, 2 Ni at 2.05 and 2.07 Å and 2 Na at 2.41 and 2.57 Å"}, "shortest_distances_of_other_pairs_Å": {"Li–Ni": 3.04, "Ni–Ni": 3.05, "Na–Li": 3.05, "Na–Na": 3.13, "Na–Ni": 3.17}, "lowest_mixture_of_other_formulas": [{"formula": "Na2Ni(PO4)F", "space_group": "P2_1/c", "share_of_atoms": 0.5, "formation_energy_eV_per_atom": -2.393, "structure_is_from": "the Materials Project"}, {"formula": "Li2Ni(PO4)F", "space_group": "Pnma", "share_of_atoms": 0.5, "formation_energy_eV_per_atom": -2.472, "structure_is_from": "the Materials Project"}], "energy_above_that_mixture_meV_per_atom": -4}, "measured": ["Measured at 293 K: a = 6.772 Å, b = 11.154 Å, c = 5.021 Å and β = 90.00° (Dalton Transactions, 2012; COD 7018889). The relaxed volume is 0.1% larger. In the measured cell, the relaxed fractional coordinates put every atom within 0.06 Å of its measured place.", "Measured: volume 10.54 Å³/atom (293 K, diffraction)."], "notes_on_the_results": {"notes": ["Through its 5 O and 2 F, Na shares faces with 2 Na and 1 Ni, edges with 3 Li and 1 P, and corners with 2 Na, 1 Li, 3 Ni and 3 P. Through its 4 O and 1 F, Li shares edges with 3 Na and 2 Ni, and corners with 1 Na, 2 Ni and 4 P. Through its 4 O and 2 F, Ni shares a face with 1 Na, edges with 2 Li and 2 Ni, and corners with 3 Na, 2 Li and 4 P. Through its 4 O, P shares an edge with 1 Na, and corners with 3 Na, 4 Li and 4 Ni.", "The formation energy is relative to bcc Na, bcc Li, Ni's fitted energy, black P (measured enthalpies usually start from red P or else from white P, which lies higher), O₂'s fitted energy and F₂'s fitted energy.", "The relaxed crystal is itself among the listed phases, one from the Materials Project, and the Materials Project or the COD lists a sample in its space group.", "The magnetic order is undecided, since the lowest states are too close to rank with confidence.", "The gap depends on the order: in r²SCAN+U and on the same k-points, another state, with opposed spins and no net moment, has a gap that is 0.07 eV wider.", "Occupations of the d shells' natural orbitals, out of 1 for each spin, with U = 2.4 eV on Ni: Ni, majority 1.00 × 5 and minority 1.00 × 3, 0.13, 0.11.", "The band gap runs from the top of the valence bands at Γ in the majority spin to the bottom of the conduction bands at a point near k = (0.2, 0.03, 0.01) in the other. At their nearest, the two edges' k-points lie 0.19 Å⁻¹ apart. The least direct gap within one spin lies at a point near k = (0.19, 0.11, 0.42). Here k is in the reciprocal axes of the conventional cell."]}, "run_times": {"relaxation_and_ground_state": ["The learned potential PET-OMat, first guess at the structure, which DFT may not use (36 atoms): 13 s on 4 vCPUs (AMD EPYC).", "r²SCAN+U single point, 20 runs (spin-polarised): from 12 s (36 atoms, 24 k-points) to 1.9 min (36 atoms, 108 k-points) on 16 vCPUs (AMD EPYC), summing to 8.0 min.", "r²SCAN+U single point (36 atoms, 24 k-points, light settings): 17 s on 4 vCPUs (AMD EPYC).", "r²SCAN+U relaxation (36 atoms, 24 k-points, spin-polarised, 6 steps): 24 s on 16 vCPUs (AMD EPYC).", "r²SCAN+U single point with band energies, 2 runs (36 atoms, 108 k-points, spin-polarised): 46 s (bands at 36 k-points) and 52 s (bands at 77 k-points) on 16 vCPUs (AMD EPYC).", "Together these used 2.7 vCPU-hours."]}}